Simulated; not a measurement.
{"formula": "OsBr4", "space_group": "Pbca", "property": "surface energy and band edges", "of": {"face": "(0 0 1)", "termination": "2 Br, with Os at 1.63 Å beneath it as cut"}, "method": {"name": "r²SCAN+rVV10 on a slab, with HSE06 for the band edges that are marked so", "program": "dft", "known_error": "Magnets with a gap are untested, and on ten faces of other crystals ionisation energies were on average 0.8 eV too low in r²SCAN and 0.4 eV off in HSE06, and up to 1.7 and 1.1 too low."}, "notes": ["The slab was started in the crystal's magnetic order, and no other was tried at the face.", "Layers, chains or molecules can stay where the learned potential left them, with forces under the limit, so the outer atoms' moves are unsure.", "The moments are sizes, for each element's outermost atoms, however deep those lie. Each is within a sphere whose radius is about 0.4 of its atom's shortest bond, so a change in that bond at the face changes the value by that alone.", "The cut breaks no bond between nearest neighbours.", "The slab's atoms weren't shaken in DFT, so any distortion that orders the orbitals at the face may have been missed. In our tests with a U on six faces whose ions have a choice of orbitals, shaking lowered two surface energies, by 12 and 23%.", "The slab is bare and stoichiometric. A learned potential (PET-OMat) chose its cut and starting positions, from which r²SCAN+rVV10 relaxed it, with its middle held. A reconstruction may have been missed.", "The remaining notes are on the crystal's structure and ground state.", "A real form can lie above another if it is made at high pressure or temperature. DFT can also misrank two forms, as r²SCAN puts rutile above anatase, and hcp Co above bcc.", "The ground state's band edges weren't searched for again with spin–orbit coupling, so its gap with that may be too wide. The ground state's two gaps alone don't show whether spin–orbit coupling has inverted the bands.", "Without a U, the gap in r²SCAN+rVV10 of a compound with moments on an open d shell can be several times too narrow.", "The magnetic orders were compared without spin–orbit coupling, which is strong on Os, and can change which is lowest.", "r²SCAN+rVV10 can choose the wrong magnetic order, or give one to a crystal that really has none."], "caution": "Some of these results are doubtful; see the notes after them.", "structure": {"cell": {"a": 6.308, "b": 12.013, "c": 14.589}, "sites": [["Os", "8c", 0.0887, 0.1318, 0.1819], ["Br", "8c", 0.0583, 0.7539, 0.4294], ["Br", "8c", 0.0749, 0.7447, 0.1889], ["Br", "8c", 0.2364, 0.5146, 0.3096], ["Br", "8c", 0.2457, 0.0075, 0.0693]], "relaxed_in": "r²SCAN+rVV10", "starting_structure": "a calculated one from the Materials Project", "slab": {"atoms": 80, "thickness_A": 29.2, "surface_cell": {"a": 6.31, "b": 12.01, "gamma": 90.0}}}, "values": {"surface_energy_J_per_m2": 0.15, "ionisation_energy_eV": 6.23, "electron_affinity_eV": 6.05, "ionisation_energy_hse06_eV": 6.75, "electron_affinity_hse06_eV": 5.79, "gap_at_face_eV": 0.18, "tensile_surface_stress_averaged_over_directions_N_per_m": 0.0, "outer_atoms_move_out_from_slab_middle_A": {"Br": 0.01}, "moment_within_spheres_of_topmost_atoms_μB": {"Os": 1.09}, "their_moment_within_spheres_in_the_crystal_μB": {"Os": 1.07}}, "ground_state": {"method": "r²SCAN+rVV10", "program": "dft", "energy_above_hull_meV_per_atom": 32, "magnetic_order": "antiferromagnetic"}, "notes_on_the_results": {"notes": ["The values leave out spin–orbit coupling, which takes the crystal's gap from 0.18 to 0.17 eV, and can move both band edges. If it inverts the bands, the real face may have states that cross the gap.", "The remaining notes are on the crystal's structure and ground state.", "The crystal lies 32 meV per atom above another structure of this formula, one built by analogy with a form of OsCl₄, in space group Cmmm.", "By the formula's charges, its Os has four 5d electrons, and in an octahedron spin–orbit coupling usually leaves such an ion with no moment (J = 0). So the real crystal may well have no moments on Os, and no order of them. In our tests K₂OsBr₆ and Ba₂YIrO₆ kept their moments even with the coupling, though both are really non-magnetic (Warzanowski et al., doi:10.1103/PhysRevB.108.125120, 2023; and Hammerath et al., arXiv:1707.06027, 2017)."]}, "run_times": {"this_property": ["The learned potential PET-OMat, first guess at the structure, which DFT may not use (40 atoms): 11 s on 4 vCPUs (Intel Xeon).", "The learned potential PET-OMat, screening and relaxations of candidate slabs, 5 runs: from 58 s (at most 96 atoms, 1 face) to 9.7 min (at most 200 atoms, 5 faces) on 16 vCPUs, summing to 21 min.", "r²SCAN+rVV10 relaxation in a fixed cell, 10 runs (spin-polarised, cell with vacuum): from 55 s (40 atoms, 8 k-points, 5 steps) to 10 min (80 atoms, 8 k-points, 8 steps) on 16 vCPUs, summing to 37 min.", "r²SCAN+rVV10 relaxation in a fixed cell (120 atoms, 8 k-points, spin-polarised, cell with vacuum, 4 steps): 4.3 min on 32 vCPUs (AMD EPYC).", "r²SCAN+rVV10 single point, 19 runs (spin-polarised): from 21 s (40 atoms, 6 k-points, cell with vacuum) to 20 min (120 atoms, 10 k-points, cell with vacuum) on 16 vCPUs, summing to 64 min.", "r²SCAN+rVV10 single point with band energies, 7 runs (spin-polarised): from 14 s (40 atoms, 8 k-points, bands at 1 k-point) to 15 min (120 atoms, 10 k-points, bands at 11 k-points, cell with vacuum) on 16 vCPUs, summing to 41 min.", "HSE06 single point with band energies, 5 runs (40 atoms, 6 k-points, spin-polarised): from 62 s (bands at 1 k-point) to 2.7 min (bands at 8 k-points) on 32 vCPUs, summing to 9.1 min.", "PBEsol+U single point, 2 runs (40 atoms, 4 k-points, spin-polarised): 18 to 40 s each on 4 vCPUs (AMD EPYC).", "PBEsol+U search for the lowest filling of the orbitals (40 atoms, 4 k-points, spin-polarised, light settings): 7.1 min on 4 vCPUs (AMD EPYC).", "HSE06 single point, 5 runs (spin-polarised, cell with vacuum): from 5.3 min (40 atoms, 6 k-points) to 25 min (40 atoms, 8 k-points) on 16 vCPUs, summing to 72 min.", "Together these used 70 vCPU-hours.", "These runs were for 5 cuts of its faces together."]}}